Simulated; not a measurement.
{"material": "amorphous Si₀.₆Al₀.₄N₁.₂ on Ga₂AsSb", "family": "amorphous insulators on silicon, germanium and other cubic channels", "design": {"channel": "Ga2AsSb", "host": "Si", "guest": "Al", "share": 0.4, "nitrogen": 1}, "what": "one cell of amorphous Si₀.₆Al₀.₄N₁.₂", "formula": "Al24N72Si36", "method": "Quenched from the melt with the learned potential PET-MAD, which also gave the vibrations, and relaxed with its cell in r²SCAN (our DFT code). The gap with vibrations is from one snapshot, so its difference from the gap at rest is noisy. A gap is at Γ. It passes over one filled level for every 20 anions, and up to as many empty ones that are spread over fewer than ten atoms. The optical permittivity is from r²SCAN in VASP.", "check_against_measurements": {"summary": "This method failed its check, against internal photoemission from one group on 12 channels and photoemission from seven groups on silicon. Between channels, a change in the insulator's conduction edge over the channel's valence edge was 0.68 eV off (root mean square), where 0.5 was allowed and predicting no change gives 0.70. A change of insulator was 0.69 eV off for electrons, against 0.64, and 0.87 for holes, against 0.92. Without silica, both were about twice as far off as predicting no change. Against internal photoemission, the conduction edges of insulators other than silica lay 0.5 eV too low on silicon, on average, and 0.5 eV too high on germanium. Barriers for holes were 0.7 eV too high on average, and Al₂O₃'s and HfO₂'s on silicon 0.9 to 2.3 eV too high. Nine of the alloy channels weren't compared, SiGe among them. The channel's gap, which the barrier for electrons subtracts, is unchecked, as are the density, the permittivity and the bonds.", "properties": {}}, "caveats": ["By our own rule, a cell is partly crystallised if its cations' strongest Bragg peak is over half a perfect crystal's. Glassy ones have 0.15 to 0.4 of it, and some lie between.", "The hybrid's gaps of these glasses can miss those of real films by about 2 eV either way. Silica's is 9.9 eV against a measured 8.9 (Afanas'ev and Stesmans, 2000)."], "quench_ps": 14.4, "partly_crystallised": false, "density_g_cm3": 2.851, "optical_permittivity_zz": 4.064, "gap_ev": {"r2scan": 2.948, "hse06": 3.794, "dielectric_dependent_pbe0": 4.507, "dielectric_dependent_pbe0_with_vibrations": 4.196}, "cations": {"Al": {"anions_around": 4.083, "median_bond_angstrom": 1.899}, "Si": {"anions_around": 3.917, "median_bond_angstrom": 1.732}}, "largest_force_left_ev_angstrom": 0.019, "structure_from_learned_potential": {"lattice_angstrom": [[11.588, 0.0, 0.0], [0.0, 11.588, 0.0], [0.0, 0.0, 11.588]], "sites_fractional": [["Si", 0.4418, 0.8592, 0.4263], ["Al", 0.062, 0.5865, 0.2034], ["N", 0.1466, 0.4715, 0.8081], ["N", 0.7393, 0.621, 0.633], ["N", 0.9399, 0.8786, 0.9572], ["N", 0.4479, 0.0309, 0.1956], ["Si", 0.9896, 0.6771, 0.5172], ["Si", 0.2535, 0.1354, 0.6211], ["Al", 0.2248, 0.9405, 0.0502], ["N", 0.3415, 0.8381, 0.7628], ["N", 0.6633, 0.5019, 0.798], ["Al", 0.2503, 0.966, 0.4533], ["N", 0.8219, 0.8195, 0.3313], ["Si", 0.3853, 0.4946, 0.6077], ["N", 0.2145, 0.6248, 0.2067], ["N", 0.1235, 0.2096, 0.684], ["Si", 0.0901, 0.2529, 0.536], ["N", 0.0556, 0.3922, 0.5357], ["Al", 0.2059, 0.3377, 0.7568], ["N", 0.4211, 0.244, 0.0901], ["N", 0.6842, 0.1428, 0.8102], ["N", 0.9845, 0.3824, 0.9486], ["N", 0.0642, 0.8463, 0.2742], ["Al", 0.6756, 0.8181, 0.2664], ["N", 0.938, 0.6778, 0.1599], ["N", 0.9782, 0.8322, 0.5149], ["N", 0.5746, 0.2751, 0.6456], ["Si", 0.8077, 0.648, 0.0791], ["Si", 0.8539, 0.3869, 0.0219], ["N", 0.7225, 0.6495, 0.2068], ["Si", 0.7429, 0.2843, 0.2275], ["Si", 0.7672, 0.4826, 0.6953], ["Al", 0.9067, 0.6556, 0.7138], ["N", 0.5944, 0.1042, 0.0203], ["N", 0.5229, 0.8075, 0.3117], ["Al", 0.0193, 0.8331, 0.1027], ["Si", 0.4296, 0.5291, 0.0458], ["Al", 0.458, 0.8713, 0.1707], ["Si", 0.0852, 0.0059, 0.2585], ["Si", 0.0642, 0.0999, 0.7724], ["N", 0.2431, 0.4156, 0.3475], ["N", 0.0956, 0.8268, 0.7293], ["Si", 0.9724, 0.8765, 0.6631], ["Al", 0.511, 0.6415, 0.4573], ["N", 0.9586, 0.0233, 0.3424], ["Si", 0.6927, 0.1877, 0.6663], ["Al", 0.0511, 0.7754, 0.8768], ["Al", 0.2833, 0.5237, 0.8661], ["N", 0.2154, 0.0425, 0.3152], ["Si", 0.2893, 0.1118, 0.8623], ["N", 0.1455, 0.7935, 0.0041], ["Si", 0.65, 0.8399, 0.0153], ["N", 0.7515, 0.1492, 0.2715], ["N", 0.1795, 0.021, 0.8234], ["Al", 0.8363, 0.2113, 0.8661], ["N", 0.4004, 0.2286, 0.3278], ["N", 0.628, 0.3642, 0.2306], ["N", 0.9547, 0.197, 0.5033], ["N", 0.0224, 0.4549, 0.2737], ["N", 0.6917, 0.9098, 0.887], ["N", 0.365, 0.6075, 0.3997], ["Si", 0.9494, 0.8802, 0.3745], ["N", 0.3143, 0.6317, 0.6225], ["Al", 0.9105, 0.3603, 0.5982], ["Si", 0.678, 0.4805, 0.9426], ["Si", 0.8441, 0.6802, 0.2928], ["Al", 0.8421, 0.1178, 0.4015], ["Al", 0.5765, 0.3991, 0.5348], ["N", 0.3528, 0.1627, 0.7271], ["N", 0.7534, 0.7356, 0.9775], ["Si", 0.2176, 0.9081, 0.7258], ["Al", 0.2148, 0.7866, 0.2818], ["N", 0.7588, 0.4184, 0.5543], ["N", 0.8035, 0.5203, 0.0133], ["N", 0.4149, 0.3874, 0.5055], ["N", 0.4703, 0.2818, 0.875], ["N", 0.8772, 0.6107, 0.4227], ["Si", 0.0094, 0.3413, 0.1908], ["Si", 0.0842, 0.2643, 0.9756], ["N", 0.4342, 0.4983, 0.2004], ["N", 0.278, 0.81, 0.4289], ["N", 0.9647, 0.027, 0.6886], ["Si", 0.6037, 0.61, 0.7102], ["Al", 0.1062, 0.4696, 0.4115], ["Al", 0.4702, 0.3218, 0.2177], ["Si", 0.3232, 0.3124, 0.4188], ["N", 0.1188, 0.6285, 0.4528], ["N", 0.3553, 0.6441, 0.9638], ["N", 0.5147, 0.703, 0.7703], ["Si", 0.361, 0.3051, 0.9741], ["Si", 0.008, 0.4953, 0.8414], ["N", 0.6883, 0.9092, 0.1408], ["N", 0.0955, 0.2582, 0.119], ["Al", 0.4356, 0.7686, 0.8922], ["N", 0.301, 0.8413, 0.1586], ["Si", 0.315, 0.5312, 0.2864], ["N", 0.8445, 0.2433, 0.7048], ["N", 0.5278, 0.5393, 0.6052], ["Si", 0.6936, 0.047, 0.919], ["Si", 0.2609, 0.6706, 0.4855], ["N", 0.6315, 0.5507, 0.3999], ["N", 0.8117, 0.0958, 0.0018], ["N", 0.738, 0.331, 0.9448], ["Si", 0.4494, 0.1003, 0.0697], ["N", 0.7545, 0.105, 0.5523], ["Si", 0.7506, 0.5596, 0.4884], ["N", 0.3435, 0.0427, 0.9793], ["Si", 0.3712, 0.0828, 0.3102], ["Al", 0.6072, 0.2387, 0.9279], ["N", 0.3523, 0.4064, 0.725], ["N", 0.219, 0.9958, 0.6028], ["Si", 0.4488, 0.2824, 0.7307], ["Si", 0.8201, 0.8316, 0.8797], ["N", 0.9787, 0.6358, 0.8607], ["N", 0.8649, 0.3297, 0.1582], ["N", 0.2271, 0.2493, 0.9071], ["N", 0.5073, 0.8216, 0.0236], ["N", 0.4066, 0.0007, 0.4289], ["N", 0.0027, 0.1586, 0.8954], ["N", 0.3257, 0.4404, 0.9934], ["N", 0.5725, 0.5174, 0.0305], ["Al", 0.9597, 0.0335, 0.9983], ["Al", 0.7155, 0.0624, 0.1381], ["N", 0.0753, 0.0001, 0.1083], ["Si", 0.8858, 0.1282, 0.6158], ["Al", 0.2603, 0.712, 0.0719], ["N", 0.486, 0.781, 0.5424], ["N", 0.2326, 0.2215, 0.5012], ["Al", 0.6083, 0.5262, 0.2296], ["N", 0.865, 0.8101, 0.7408], ["Si", 0.4139, 0.7477, 0.6688], ["N", 0.9084, 0.4712, 0.7256]]}, "structure_after_r2scan": {"lattice_angstrom": [[11.458, -0.051, 0.005], [-0.051, 11.907, 0.078], [0.005, 0.078, 11.389]], "sites_fractional": [["Si", 0.4467, 0.8592, 0.4288], ["Al", 0.0615, 0.5853, 0.1917], ["N", 0.1478, 0.4716, 0.8022], ["N", 0.7427, 0.6215, 0.6351], ["N", 0.9414, 0.8818, 0.9556], ["N", 0.4494, 0.0313, 0.1992], ["Si", 0.9957, 0.6872, 0.4816], ["Si", 0.2528, 0.1364, 0.6199], ["Al", 0.2262, 0.9408, 0.0486], ["N", 0.3438, 0.8373, 0.764], ["N", 0.6631, 0.5031, 0.7999], ["Al", 0.2531, 0.9601, 0.4573], ["N", 0.8179, 0.8128, 0.331], ["Si", 0.3869, 0.4937, 0.605], ["N", 0.2133, 0.628, 0.2108], ["N", 0.1223, 0.2072, 0.6843], ["Si", 0.0889, 0.251, 0.5339], ["N", 0.0531, 0.3869, 0.5352], ["Al", 0.204, 0.3373, 0.756], ["N", 0.4227, 0.2441, 0.0908], ["N", 0.6833, 0.1457, 0.8093], ["N", 0.9877, 0.3836, 0.9497], ["N", 0.0615, 0.8427, 0.2768], ["Al", 0.6727, 0.8141, 0.2623], ["N", 0.9378, 0.6795, 0.1544], ["N", 0.975, 0.8247, 0.5164], ["N", 0.5781, 0.28, 0.6419], ["Si", 0.8063, 0.6473, 0.0708], ["Si", 0.8549, 0.3884, 0.0224], ["N", 0.7202, 0.6499, 0.2004], ["Si", 0.7402, 0.2833, 0.228], ["Si", 0.7644, 0.4821, 0.6935], ["Al", 0.8765, 0.6547, 0.7454], ["N", 0.5937, 0.1046, 0.0212], ["N", 0.5217, 0.8064, 0.3118], ["Al", 0.0201, 0.8342, 0.1026], ["Si", 0.4269, 0.5274, 0.0474], ["Al", 0.4568, 0.8757, 0.171], ["Si", 0.0862, 0.0028, 0.2615], ["Si", 0.0634, 0.0986, 0.7742], ["N", 0.2428, 0.4153, 0.3476], ["N", 0.0978, 0.8305, 0.7301], ["Si", 0.9731, 0.8769, 0.6658], ["Al", 0.5129, 0.6446, 0.4538], ["N", 0.9533, 0.0171, 0.3412], ["Si", 0.6927, 0.19, 0.6634], ["Al", 0.0524, 0.7752, 0.8772], ["Al", 0.2861, 0.522, 0.8611], ["N", 0.2157, 0.0393, 0.3212], ["Si", 0.29, 0.1147, 0.8632], ["N", 0.1474, 0.7954, 0.0035], ["Si", 0.6485, 0.842, 0.0139], ["N", 0.7479, 0.1498, 0.2695], ["N", 0.1798, 0.0219, 0.8266], ["Al", 0.8375, 0.2095, 0.8684], ["N", 0.4007, 0.2254, 0.3313], ["N", 0.6277, 0.3652, 0.2368], ["N", 0.9582, 0.1902, 0.4953], ["N", 0.0221, 0.4592, 0.2682], ["N", 0.6915, 0.9152, 0.8857], ["N", 0.3634, 0.6078, 0.4032], ["Si", 0.9426, 0.8788, 0.3698], ["N", 0.3162, 0.6292, 0.6303], ["Al", 0.9095, 0.3635, 0.6009], ["Si", 0.6761, 0.4748, 0.946], ["Si", 0.8425, 0.6815, 0.2838], ["Al", 0.8409, 0.1158, 0.3989], ["Al", 0.5788, 0.402, 0.5301], ["N", 0.3551, 0.1632, 0.7255], ["N", 0.7516, 0.738, 0.9712], ["Si", 0.2208, 0.9119, 0.7288], ["Al", 0.2156, 0.7856, 0.2831], ["N", 0.7596, 0.4235, 0.5512], ["N", 0.8048, 0.5193, 0.0119], ["N", 0.4183, 0.3909, 0.5006], ["N", 0.4733, 0.2838, 0.8724], ["N", 0.8811, 0.6124, 0.418], ["Si", 0.0106, 0.3431, 0.1916], ["Si", 0.0854, 0.2638, 0.9778], ["N", 0.4319, 0.4977, 0.2023], ["N", 0.2745, 0.8073, 0.4347], ["N", 0.9618, 0.0253, 0.6893], ["Si", 0.6011, 0.6082, 0.7121], ["Al", 0.1055, 0.4658, 0.4105], ["Al", 0.4696, 0.32, 0.2203], ["Si", 0.3247, 0.3126, 0.4186], ["N", 0.1201, 0.6212, 0.4644], ["N", 0.3533, 0.6405, 0.9653], ["N", 0.5167, 0.7009, 0.7734], ["Si", 0.3635, 0.3058, 0.9726], ["Si", 0.0114, 0.4974, 0.8417], ["N", 0.69, 0.9095, 0.1396], ["N", 0.0953, 0.2574, 0.1236], ["Al", 0.4351, 0.7648, 0.8943], ["N", 0.3003, 0.8426, 0.16], ["Si", 0.3137, 0.5314, 0.2895], ["N", 0.8478, 0.2451, 0.7022], ["N", 0.5298, 0.5394, 0.604], ["Si", 0.692, 0.049, 0.9182], ["Si", 0.2646, 0.6707, 0.4923], ["N", 0.6335, 0.5558, 0.3971], ["N", 0.8124, 0.0938, 0.0011], ["N", 0.7364, 0.3313, 0.9479], ["Si", 0.4485, 0.1032, 0.0729], ["N", 0.7531, 0.107, 0.552], ["Si", 0.7517, 0.5618, 0.4861], ["N", 0.3432, 0.0459, 0.9819], ["Si", 0.3729, 0.082, 0.3153], ["Al", 0.6072, 0.2368, 0.9293], ["N", 0.3517, 0.4035, 0.7215], ["N", 0.2194, 0.9989, 0.6045], ["Si", 0.4494, 0.2832, 0.7264], ["Si", 0.8188, 0.8398, 0.8808], ["N", 0.981, 0.6352, 0.8667], ["N", 0.8643, 0.3299, 0.1605], ["N", 0.2283, 0.2494, 0.9067], ["N", 0.5053, 0.8214, 0.0242], ["N", 0.4103, 0.9954, 0.4328], ["N", 0.0035, 0.1599, 0.8974], ["N", 0.3288, 0.4378, 0.9891], ["N", 0.5731, 0.5169, 0.036], ["Al", 0.9607, 0.0331, 0.0001], ["Al", 0.7132, 0.061, 0.1385], ["N", 0.0768, 0.997, 0.1099], ["Si", 0.8874, 0.1297, 0.6133], ["Al", 0.2623, 0.7148, 0.073], ["N", 0.4885, 0.7771, 0.5433], ["N", 0.2326, 0.224, 0.5003], ["Al", 0.6072, 0.524, 0.2213], ["N", 0.8633, 0.8078, 0.741], ["Si", 0.4148, 0.7459, 0.6714], ["N", 0.9079, 0.4812, 0.7249]]}, "run_times": ["r²SCAN and HSE06 on the channel's crystal in our DFT code (8 atoms): 91 s on 16 vCPUs (AMD EPYC).", "melt, quench and vibrations of the glass with PET-MAD, 6 runs (132 atoms): 2,128 to 2,859 s each on 4 vCPUs (AMD EPYC).", "r²SCAN relaxation of the glass in our DFT code, 6 runs (132 atoms): 145 to 733 s each on 16 vCPUs (AMD EPYC, Intel Xeon).", "levels of the glass in our DFT code, once with HSE06 and twice with dielectric-dependent PBE0, 6 runs (132 atoms): 149 to 618 s each on 16 vCPUs (AMD EPYC, Intel Xeon).", "melt and quench of the insulator on the channel with PET-MAD, 10 runs (294 atoms): 868 to 2,334 s each on 16 vCPUs (AMD EPYC, Intel Xeon).", "r²SCAN relaxation of the stack in our DFT code, 10 runs (294 atoms): 242 to 517 s each on 16 vCPUs (Intel Xeon)."]}